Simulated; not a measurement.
{"formula": "La2Ir3PtP4", "space_group": "P-4m2", "property": "Bader charges", "method": {"name": "r²SCAN, with Bader's analysis of the density", "program": "our DFT code", "known_error": "In our tests on over 100 crystals, our DFT code's and VASP's mean charges of an element differed by 0.01 e in the median, and by about 0.3 e at most, in perchlorates, where our DFT code's match a calculation with all the electrons."}, "notes": ["Sites are numbered by element in the order of the structure's list, and are given only where an element's atoms differ by 0.05 e or more.", "A Bader charge is not an oxidation state: in a salt it's usually smaller, and in an alloy it also counts how the atoms share the space.", "Our own script averages the atoms' charges, and gives any maximum of the density on a bond between two like atoms of a non-metal or metalloid to those atoms.", "Electrons between the atoms, as in an electride, count as an atom's unless the density has a maximum there.", "The values leave out spin–orbit coupling.", "The remaining notes are on the crystal's structure and ground state.", "The magnetic orders were compared without spin–orbit coupling, which is strong on Ir, and can change which is lowest."], "caution": "The crystal's structure or ground state is in some doubt; see the notes after the results.", "structure": {"cell": {"a": 4.244, "c": 9.602}, "sites": [["La", "2g", 0, 0.5, 0.2572], ["Ir", "1a", 0, 0, 0], ["Ir", "2g", 0, 0.5, 0.609], ["Pt", "1b", 0.5, 0.5, 0], ["P", "1c", 0.5, 0.5, 0.5], ["P", "1d", 0, 0, 0.5], ["P", "2g", 0, 0.5, 0.8588]], "relaxed_in": "r²SCAN", "starting_structure": "a calculated one from the Alexandria database"}, "values": {"mean_charges_e": {"La": 1.62, "Ir": -0.58, "Pt": -0.52, "P": -0.24}, "charges_of_unlike_sites_e": {"Ir1": -0.46, "Ir2": -0.65, "P1": -0.18, "P2": -0.18, "P3": -0.3}, "mean_basin_volumes_Å3": {"La": 19.1, "Ir": 18.8, "Pt": 19.1, "P": 14.8}}, "ground_state": {"method": "r²SCAN", "program": "our DFT code", "energy_above_hull_meV_per_atom": 67, "magnetic_order": "antiferromagnetic"}, "notes_on_the_results": {"notes": ["The remaining notes are on the crystal's structure and ground state.", "DFT often gives a metal weak moments that the real one lacks, so this one's may not be real."]}, "run_times": {"this_property": ["Our DFT code, r²SCAN single point with Bader charges (20 atoms, 256 k-points, spin-polarised): 93 s on 16 vCPUs (AMD EPYC)."]}}